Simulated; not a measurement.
{"formula": "KFe3(HAsO4)2(AsO4)2", "space_group": "C2/c", "property": "magnetic ground state among collinear orders", "method": {"name": "r²SCAN+U (U = 2.5 eV on Fe)", "program": "dft", "known_error": "On oxides and halides with a U in our tests, it told rightly whether a magnet has a net moment or is an antiferromagnet in 158 of 184, missed measured ordered moments by 0.3 μB on average, and gave an order to 10 of 11 that really have none. Its competing phases and elements may have used any of our builds. Put on one zero, their energies agreed within 0.13 meV per atom in nine of ten, but about one magnetic run in fifty ended in another state."}, "notes": ["The moments are spins alone, and a site's is that within a sphere whose radius is about 0.4 of its atom's shortest bond.", "A label such as Fe1 counts that element's sites, in the structure's order.", "In our tests on oxides, the gap in r²SCAN with a U missed measured ones by 0.5 eV on average, and was about as often too wide as too narrow."], "caution": "Some of these results are doubtful; see the notes after them.", "structure": {"cell": {"a": 19.081, "b": 6.603, "c": 11.002, "beta": 100.27}, "sites": [["K", "4e", 0, 0.1602, 0.25], ["Fe", "4c", 0.25, 0.25, 0], ["Fe", "8f", 0.1495, 0.4789, 0.2258], ["H", "8f", 0.0379, 0.2505, 0.6002], ["As", "8f", 0.0783, 0.3397, 0.9487], ["As", "8f", 0.1977, 0.0202, 0.7295], ["O", "8f", 0.0072, 0.1764, 0.9084], ["O", "8f", 0.071, 0.4559, 0.0817], ["O", "8f", 0.0808, 0.4902, 0.337], ["O", "8f", 0.1464, 0.1777, 0.2466], ["O", "8f", 0.1468, 0.2228, 0.6882], ["O", "8f", 0.1486, 0.1846, 0.9655], ["O", "8f", 0.2377, 0.441, 0.14], ["O", "8f", 0.24, 0.476, 0.8642]], "relaxed_in": "r²SCAN+U (U = 2.5 eV on Fe)", "starting_structure": "a measured one from the Crystallography Open Database"}, "values": {"magnetic_order": "antiferromagnetic", "kind_of_order_is_decided_in_this_method": true, "net_moment_μB_per_formula_unit": 0.0, "site_moments_μB": {"Fe1": [4.01, -4.01], "Fe2": [3.99, -3.99], "O2": [0.08, -0.08], "O3": [0.09, -0.09], "O4": [0.06, -0.06], "O5": [0.07, -0.07], "O6": [0.09, -0.09], "O8": [0.13, -0.13, 0.0]}, "list_of_orders": [{"order": "the ground state's order (spins opposed in 3/4 of the Fe1–Fe2 pairs at 3.73 Å, all of the Fe2–Fe2 pairs at 5.82 Å and half of the Fe1–Fe2 pairs at 5.82 Å)", "energy_meV_per_magnetic_atom": -32}, {"order": "spins opposed in 3/4 of the Fe1–Fe2 pairs at 3.73 Å, all of the Fe2–Fe2 pairs at 5.82 Å and none of the Fe1–Fe2 pairs at 5.82 Å", "energy_meV_per_magnetic_atom": -30}, {"order": "spins opposed in all of the Fe1–Fe2 pairs at 3.73 Å, all of the Fe2–Fe2 pairs at 5.82 Å and all of the Fe1–Fe2 pairs at 5.82 Å", "energy_meV_per_magnetic_atom": -30}, {"order": "parallel spins", "energy_meV_per_magnetic_atom": 0}]}, "ground_state": {"method": "r²SCAN+U", "program": "dft", "energy_above_hull_meV_per_atom": 0}, "notes_on_the_results": {"notes": ["By their coarse meshes of k-points, the list's energies can be several meV off.", "Spins are opposed in 3/4 of the Fe1–Fe2 pairs at 3.73 Å and in half of the Fe2–Fe2 pairs at 5.02 Å.", "This is the lowest state found from 23 collinear starts. The list's distances and energies, per Fe, are from rougher runs with fewer k-points, on the structure relaxed from parallel spins. With the two compared states relaxed and with the full k-points, this state lies 33 meV per Fe below parallel spins. The list leaves out further states, from −30 up.", "By our own fit to the orders' energies, the Fe1–Fe2 pairs at 3.73 Å favour opposed spins, yet this order has 1/4 of them parallel. So a non-collinear order, which this search leaves out, may be lower."]}}